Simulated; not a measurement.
{"material": "Pmc2₁ AlGaN₂(010) on Fm-3m HfN(100)", "what": "A dielectric film's permittivity, and the inverse capacitance of its ideal interface, calculated in r²SCAN+rVV10", "check_against_measurements": "The interface capacitance from this method failed its check against measurements, so it is only an ideal, abrupt interface's and shouldn't be taken for a real device's. On six measured capacitors it did worse than guessing, being about 60 m²/F too low for two of amorphous Al₂O₃, for which sapphire stood in, and from 7 too low to 9 too high for the others. The permittivities were far better than guessing, but also missed the bars that were set beforehand: the static one through a few crystals with soft modes, and the electronic one narrowly.", "cell": {"method": "Both lattices are from r²SCAN+rVV10 in VASP, and the electrode is strained to fit the film. This is the pair's smallest fit, whose faces needn't be those that would grow. The learned potential PET-MAD, with D3's dispersion, relaxed 32 placings and chose the endings and how the two lie. r²SCAN+rVV10 in our DFT code then relaxed the stack to 0.01 eV/Å, within any symmetry that it nearly had, and with the electrode's last 3 Å held where that potential left it. The DFT runs have no spin. It wasn't searched for unstable modes, and nothing tests whether the two would react.", "film": {"bulk_lattice_lengths_A": [3.141, 5.435, 5.088], "atoms": 96, "thickness_between_outer_atoms_A": 20.0, "plane_at_the_interface_before_relaxing": "3 N and 3 Ga"}, "electrode": {"bulk_lattice_lengths_A": [4.514, 4.514, 4.514], "atoms": 50, "thickness_between_outer_atoms_A": 9.9, "plane_at_the_interface_before_relaxing": "5 Hf and 5 N", "strain_in_the_plane": "−1.6% and −4.4%"}, "shortest_distance_across": "2.07 Å, from the electrode's Hf to the film's N"}, "warnings": ["The film is one ordered cell that stands in for an alloy, and its face is named on that cell's axes."], "definitions": "The permittivity is along the film's normal. For a film of thickness t, 1/C per area is t/(ε ε₀) plus this one interface's inverse capacitance, and a capacitor's other interface adds its own. t counts from where the film would begin if all its atoms had the density of its middle, and each Å by which that plane is moved into the film adds 11.29/ε m²/F. A negative value only means that the film acts thinner than t. The added oxide thickness is the same quantity in Å of SiO₂. The electrode's imperfect screening is included. A small part of that, the Fermi level's rise within its bands, was worked out from its levels outside the program. Here t counts from 1.16 Å above the electrode's highest atom. Our DFT code's own output counts t from the input's dielectric_boundary, midway between the two sides, and lacks that small part, so it prints another value.", "with_relaxed_ions": {"method": "r²SCAN+rVV10, on 8×2 k-points with 0.15 eV of Gaussian smearing. A charged sheet over the film draws in 3×10¹² electrons per cm², and the values come from a straight line through the potential's change in the film. The ions relax in its field, at 0 K, with the film free along its normal and in shear but clamped in its plane. Constant forces cancel those that the first relaxation left.", "program": "Our DFT code (PAW, 500 eV)", "known_error": "The permittivity was a median of 4% from measurements at room temperature, on 39 crystals, but four of the five measured above 30 came out 18 to 110% too high. The inverse capacitance failed its check, and in trials on about 40 stacks a thicker film, a tighter relaxation or an electrode's finer k-mesh moved it by up to 0.8 m²/F, but for one that then fell into another structure.", "warnings": ["Some of these results are doubtful; see the notes after them."], "errors_from_the_lines_bend_and_any_leak_alone": {"permittivity": 0.2, "inverse_capacitance_m2_per_F": 0.3}, "static_permittivity": 8.76, "inverse_interface_capacitance_m2_per_F": -0.7, "added_oxide_thickness_A": -0.3, "notes_on_the_results": {"warnings": ["The gate stack's results may be inaccurate because the permittivity varies by 2.0% near the middle of the film. Use a thicker film of one material."]}}, "with_frozen_ions": {"method": "r²SCAN+rVV10, on 8×2 k-points with 0.15 eV of Gaussian smearing. A charged sheet over the film draws in 3×10¹² electrons per cm², and the values come from a straight line through the potential's change in the film. The ions are frozen.", "program": "Our DFT code (PAW, 500 eV)", "known_error": "The permittivity was 5% too high on average, against 36 measured crystals. This inverse capacitance wasn't compared with measurements. A k-mesh twice as fine moved it by up to 0.3 m²/F on ten electrodes. VASP repeated it within 0.5 on five of the six stacks that had a value in both codes.", "warnings": ["Some of these results are doubtful; see the notes after them."], "errors_from_the_lines_bend_and_any_leak_alone": {"permittivity": 0.06, "inverse_capacitance_m2_per_F": 0.3}, "electronic_permittivity": 4.75, "inverse_interface_capacitance_m2_per_F": -0.6, "added_oxide_thickness_A": -0.2, "notes_on_the_results": {"warnings": ["The gate stack's results may be inaccurate because the permittivity varies by 1.3% near the middle of the film. Use a thicker film of one material."]}}, "bulk_crystal": {"method": "The dielectric response of the film's bulk crystal in r²SCAN+rVV10, along the film's normal, at 0 K and in a fixed cell", "program": "our DFT code", "known_error": "Against measurements, the electronic value was 5% too high on average (41 crystals). The static one was a median of 5% off (43), but up to 60% too high where a mode is soft, and over three times too high in rutile.", "pressure_at_this_lattice_GPa": -0.4, "static_permittivity": 8.62, "electronic_permittivity": 4.74}, "structure": {"about": "As relaxed above. The first 96 atoms are the film's.", "cell_in_the_plane_A": [[3.141, 0.0], [0.0, 15.263]], "symbols": "Ga N Al N N Al N Ga Ga N Al N N Al N Ga Ga N Al N N Al N Ga Ga N Al N N Al N Ga Ga N Al N N Al N Ga Ga N Al N N Al N Ga Ga N Al N N Al N Ga Ga N Al N N Al N Ga Ga N Al N N Al N Ga Ga N Al N N Al N Ga Ga N Al N N Al N Ga Ga N Al N N Al N Ga Hf N Hf N Hf N Hf N Hf N Hf N Hf N Hf N Hf N Hf N Hf N Hf N Hf N Hf N Hf N Hf N Hf N Hf N Hf N Hf N Hf N Hf N Hf N Hf N Hf N", "positions_A": "3.14 0.08 37.62; 0.00 1.88 37.82; 1.57 2.45 37.06; 1.57 4.34 36.95; 1.57 1.83 35.21; 1.57 -0.06 35.13; 3.14 4.43 34.30; 3.14 2.46 34.29; 0.00 -0.06 32.44; 0.00 1.89 32.42; 1.57 2.47 31.55; 1.57 4.36 31.52; 1.57 1.82 29.78; 1.57 -0.07 29.74; 0.00 4.43 28.88; 0.00 2.47 28.85; 0.00 -0.07 27.02; 0.00 1.89 27.00; 1.57 2.47 26.13; 1.57 4.36 26.08; 1.57 1.81 24.36; 1.57 -0.08 24.31; 0.00 4.43 23.43; 0.00 2.47 23.43; 3.14 15.18 21.57; 0.00 1.88 21.59; 1.57 2.46 20.73; 1.57 4.35 20.62; 1.57 1.82 18.99; 1.57 -0.06 18.87; 0.00 4.63 17.81; 3.14 2.35 17.95; 3.14 5.17 37.62; 0.00 6.97 37.82; 1.57 7.54 37.06; 1.57 9.43 36.95; 1.57 6.91 35.21; 1.57 5.03 35.14; 3.14 9.52 34.30; 3.14 7.55 34.29; 0.00 5.02 32.44; 0.00 6.98 32.42; 1.57 7.56 31.55; 1.57 9.45 31.51; 1.57 6.91 29.79; 1.57 5.02 29.75; 0.00 9.52 28.87; 0.00 7.56 28.85; 0.00 5.02 27.02; 0.00 6.98 27.00; 1.57 7.56 26.13; 1.57 9.45 26.07; 1.57 6.90 24.38; 1.57 5.01 24.31; 0.00 9.52 23.41; 0.00 7.57 23.46; 3.14 5.02 21.57; 0.00 6.98 21.62; 1.57 7.57 20.77; 1.57 9.45 20.59; 1.57 6.85 19.08; 1.57 4.99 18.84; 3.14 9.40 17.84; 0.00 7.38 18.13; 3.14 10.26 37.62; 0.00 12.06 37.82; 1.57 12.63 37.06; 1.57 14.52 36.95; 1.57 12.00 35.21; 1.57 10.12 35.13; 3.14 14.61 34.30; 3.14 12.64 34.29; 0.00 10.11 32.44; 0.00 12.07 32.42; 1.57 12.65 31.55; 1.57 14.54 31.51; 1.57 12.00 29.78; 1.57 10.11 29.74; 0.00 14.61 28.87; 0.00 12.65 28.84; 0.00 10.11 27.01; 0.00 12.06 26.99; 1.57 12.65 26.11; 1.57 14.54 26.08; 1.57 11.99 24.35; 1.57 10.11 24.30; 0.00 14.60 23.43; 0.00 12.64 23.41; 3.14 10.11 21.54; 0.00 12.06 21.56; 1.57 12.63 20.67; 1.57 14.52 20.62; 1.57 11.95 18.93; 1.57 10.05 18.76; 3.14 14.66 17.93; 0.00 12.55 17.90; 0.00 5.64 6.23; 1.57 4.11 6.00; 1.57 4.11 8.41; 0.00 5.64 8.41; 0.00 5.65 10.65; 1.57 4.13 10.72; 1.57 4.13 13.01; 0.00 5.66 12.96; 0.00 5.61 15.92; 1.57 4.17 15.23; 0.00 2.59 6.23; 1.57 1.06 6.00; 1.57 1.06 8.41; 0.00 2.59 8.41; 0.00 2.59 10.69; 1.57 1.06 10.71; 1.57 1.05 13.02; 0.00 2.57 13.01; 0.00 2.60 15.30; 1.57 0.98 15.20; 0.00 14.80 6.23; 1.57 13.27 6.00; 1.57 13.27 8.41; 0.00 14.80 8.41; 0.00 14.80 10.62; 1.57 13.28 10.69; 1.57 13.29 13.00; 0.00 14.80 12.87; 0.00 14.79 15.86; 1.57 13.36 15.16; 0.00 11.75 6.23; 1.57 10.22 6.00; 1.57 10.22 8.41; 0.00 11.74 8.41; 0.00 11.73 10.70; 1.57 10.20 10.71; 1.57 10.20 13.00; 0.00 11.76 13.03; 0.00 11.76 15.29; 1.57 10.20 15.26; 0.00 8.69 6.23; 1.57 7.17 6.00; 1.57 7.16 8.41; 0.00 8.69 8.41; 0.00 8.69 10.67; 1.57 7.16 10.77; 1.57 7.16 13.16; 0.00 8.67 13.01; 0.00 8.72 15.81; 1.57 7.16 15.31"}, "run_times": ["structure search with the learned potential PET-MAD and D3 (146 atoms): 274 s on 16 vCPUs (AMD EPYC).", "r²SCAN+rVV10 relaxation of the stack in our DFT code (146 atoms): 710 s on 16 vCPUs (AMD EPYC).", "r²SCAN+rVV10 gating of the stack with frozen ions in our DFT code (146 atoms): 803 s on 16 vCPUs (AMD EPYC).", "r²SCAN+rVV10 gating of the stack with relaxed ions in our DFT code (146 atoms): 2,314 s on 32 vCPUs (AMD EPYC).", "r²SCAN+rVV10 dielectric response of the bulk crystal in our DFT code (8 atoms): 27 s on 16 vCPUs (AMD EPYC)."]}